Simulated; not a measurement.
{"material": "R-3m KLuS₂(10-14) on I4/mmm KrF₂(112)", "family": "junctions of semiconductors and insulators", "design": {"substrate": "KrF2", "film": "KLuS2", "fit": 1}, "method": "One abrupt interface between two stoichiometric slabs in vacuum, at 0 K, with the film strained to the substrate. Indices are on the axes of each space group's standard setting. Each crystal was relaxed beforehand in r²SCAN+rVV10 in VASP. The learned potential PET-MAD ranked its faces and endings, and with D3 chose the arrangement, and but for magnetic metals and some other magnets set the film's thinning and inner displacements and each slab's far face, which DFT holds as they are. r²SCAN+rVV10 in our DFT code (PAW, 480 eV, dipole correction) relaxed up to 6 Å on each side of the interface, and the same atoms of each slab alone, for up to three pairs of endings. The values are those of the pair with the highest work of separation less the cost of its two cuts, which is the potential's less what the bare slabs gain in DFT. Band edges are those of the unstrained bulk crystals in HSE06, plus any spin–orbit shift from r²SCAN in VASP, lined up by the atoms' potentials in each slab's middle, and followed to the interface along any field there.", "check_against_measurements": {"summary": "The valence offsets were compared with published measurements on 103 pairs, whatever face was measured, and the conduction offsets on 40, many of them derived from measured gaps. They were 0.91 and 0.93 eV off (root mean square). Half of the valence offsets were within 0.38 eV, but 19 missed by over 1 eV, and the worst by 3.9 eV. Sorted afterwards, those with a face that is said to be made neutral by a partly filled plane, or with a warning of a field, did no better than predicting no change, and those with a gap of over 6 eV were about 1.2 eV off. The work and the dipole are unchecked. About a fifth of the library was added after this comparison: most of its magnets, ordered alloys and semimetals, every crystal of over 24 atoms, and those with Pr, Nd or a noble gas.", "properties": {"valence offset": {"bar": "missed, with a mean error in a change of 0.92 eV, against a bar of 0.35 and 1.76 for predicting no change", "least_change_taken_as_resolved": "0.95 eV"}, "conduction offset": {"bar": "missed, with a mean error in a change of 0.70 eV, against a bar of 0.35 and 1.42 for predicting no change", "least_change_taken_as_resolved": "0.95 eV"}}}, "known_limit": "Where our DFT code holds a lanthanide's 4f shell in the core, it uses pslibrary's PAW files with an added f projector. That projector was set by agreement with VASP, so a repeat in VASP isn't wholly independent. Our DFT code often warns that a k-mesh, which is shifted off Γ, lacks the crystal's symmetry. For 107 bulk crystals with that warning, the HSE06 gaps were within 0.1 eV of VASP's. Its effect on the slabs is untested.", "warnings": ["The 4f electrons of Lu are held in the core, as for a trivalent atom, by pslibrary's PAW files with an added f projector that was set by agreement with VASP.", "Nothing tests how far the two crystals would react in time, or whether this interface could be grown. Other faces, endings or oxygen contents can give very different values."], "caution": "Some of these results are doubtful; see the notes after them.", "substrate": {"formula": "KrF2", "space_group": "I4/mmm", "lattice_lengths_A": [4.014, 4.014, 6.481], "face": "(112)", "cells_in_the_ending": 1, "outer_planes_before_relaxing": "F, Kr at 1.3 Å, F at 2.1 Å, F at 2.5 Å", "on_the_relaxed_bare_face": "each element's outermost atom lies at a depth of 0.0 Å for F and 1.3 Å for Kr", "hse06_gap_eV": 4.64, "r2scan_rvv10_gap_without_spin_orbit_coupling_eV": 3.28, "spin_orbit_coupling_included": true, "bare_ionisation_energy_eV": 10.28, "bare_electron_affinity_eV": 5.64}, "film": {"formula": "KLuS2", "space_group": "R-3m", "lattice_lengths_A": [3.928, 3.928, 21.756], "face": "(10-14)", "cells_in_the_ending": 1, "outer_planes_before_relaxing": "KLuS, S at 0.4 Å, KLuS at 3.0 Å", "on_the_relaxed_bare_face": "each element's outermost atom lies at a depth of 0.0 Å for K, 0.0 Å for S and 0.5 Å for Lu", "note": "The lattice lengths are the unstrained crystal's, and the bare levels the strained film's.", "hse06_gap_eV": 3.28, "r2scan_rvv10_gap_without_spin_orbit_coupling_eV": 2.74, "spin_orbit_coupling_included": true, "bare_ionisation_energy_eV": 5.28, "bare_electron_affinity_eV": 2.0}, "fit": "3 cells of KLuS₂(10-14) on 4 of KrF₂(112), with [20-2-1] along [11-1], in 97.8 Å² and 192 atoms; the film is strained by +0.7% and −3.7% in the plane and +0.6% along its normal", "values": {"valence_offset_eV": 2.37, "conduction_offset_eV": 1.01, "work_of_separation_J_per_m2": 0.95, "shortest_distance_across_A": 1.94, "interface_dipole_eV": -2.63, "alignment": "staggered (type II), with the lower conduction edge in KrF₂ and the higher valence edge in KLuS₂"}, "standard_errors": {}, "definitions": {"valence_offset_eV": "The film's valence edge less the substrate's.", "conduction_offset_eV": "The film's conduction edge less the substrate's.", "work_of_separation_J_per_m2": "The energy to part the interface into two relaxed slabs, with the film still strained.", "shortest_distance_across_A": "The shortest distance between an atom of the substrate and one of the film.", "interface_dipole_eV": "How far joining raises the film's levels against the substrate's, from where a common vacuum level puts them."}, "search": ["the learned potential PET-MAD, with D3's dispersion, relaxed 32 placings, and has a work of separation of 1.15 J/m² for this one", "KrF₂ ends, before relaxing and in one cell of its face, in F, Kr at 1.3 Å, F at 2.1 Å, F at 2.5 Å", "KLuS₂ ends, before relaxing and in one cell of its face, in KLuS, S at 0.4 Å, KLuS at 3.0 Å"], "other_endings": [], "bonding": "shortest distance across 1.94 Å (Lu–F, the film's atom first); contacts within 1.17 times their covalent radii and 0.7 Å of both atoms' shortest: Lu–F 2.0 per nm² at 1.94 Å, K–F 7.2 per nm² at 2.58–2.65 Å", "structure": {"cell_A": [[8.616, 0.0, 0.0], [0.0, 11.353, 0.0], [0.0, 0.0, 56.0]], "symbols": "F Kr F F Kr F F Kr F F Kr F F Kr F F Kr F F Kr F F Kr F F Kr F F Kr F F Kr F F Kr F F Kr F F Kr F F Kr F F Kr F F Kr F F Kr F F Kr F F Kr F F Kr F F Kr F F Kr F F Kr F F Kr F F Kr F F Kr F F Kr F F Kr F F Kr F F Kr F F Kr F F Kr F F Kr F F Kr F F Kr F S K Lu S S K Lu S S K Lu S S K Lu S S K Lu S S K Lu S S K Lu S S K Lu S S K Lu S S K Lu S S K Lu S S K Lu S S K Lu S S K Lu S S K Lu S S K Lu S S K Lu S S K Lu S S K Lu S S K Lu S S K Lu S", "substrate_atoms": 108, "positions_from_the_learned_potential_A": [[3.31, 0.08, 7.54], [1.93, 0.08, 8.83], [1.14, 2.92, 9.89], [0.53, 0.07, 10.13], [4.08, 2.9, 11.24], [2.84, 0.06, 12.07], [2.73, 2.89, 12.58], [1.55, 0.03, 13.47], [0.71, 2.84, 14.48], [0.26, 0.0, 14.87], [3.57, 2.84, 15.74], [2.58, 0.0, 16.61], [2.13, 2.84, 17.01], [1.14, 0.0, 17.88], [0.14, 2.84, 18.75], [4.0, 0.0, 19.14], [3.01, 2.84, 20.01], [2.01, 0.0, 20.88], [1.56, 2.84, 21.28], [0.64, 0.02, 22.24], [3.74, 2.84, 23.51], [3.65, 11.35, 23.62], [2.19, 2.81, 24.58], [1.44, 0.02, 25.44], [0.62, 2.78, 25.68], [8.6, 11.19, 26.6], [2.07, 1.09, 28.71], [3.31, 5.75, 7.54], [1.93, 5.75, 8.83], [1.14, 8.6, 9.89], [0.53, 5.75, 10.13], [4.08, 8.58, 11.24], [2.84, 5.73, 12.07], [2.73, 8.56, 12.58], [1.55, 5.7, 13.47], [0.71, 8.51, 14.48], [0.26, 5.68, 14.87], [3.57, 8.51, 15.74], [2.58, 5.68, 16.61], [2.13, 8.51, 17.01], [1.14, 5.68, 17.88], [0.14, 8.51, 18.75], [4.0, 5.68, 19.14], [3.01, 8.51, 20.01], [2.01, 5.68, 20.88], [1.56, 8.51, 21.28], [0.62, 5.58, 22.22], [3.86, 8.49, 23.11], [3.65, 5.65, 23.6], [2.63, 8.47, 24.53], [1.41, 5.58, 25.44], [1.4, 8.45, 26.04], [0.02, 5.75, 26.66], [2.1, 4.73, 28.73], [7.62, 0.08, 7.54], [6.23, 0.08, 8.83], [5.45, 2.92, 9.89], [4.84, 0.07, 10.13], [8.39, 2.9, 11.24], [7.15, 0.06, 12.07], [7.04, 2.89, 12.58], [5.86, 0.03, 13.47], [5.02, 2.84, 14.48], [4.57, 0.0, 14.87], [7.88, 2.84, 15.74], [6.89, 0.0, 16.61], [6.44, 2.84, 17.01], [5.44, 0.0, 17.88], [4.45, 2.84, 18.75], [8.31, 0.0, 19.14], [7.31, 2.84, 20.01], [6.32, 0.0, 20.88], [5.87, 2.84, 21.28], [5.0, 0.01, 22.28], [6.48, 2.73, 23.94], [7.92, 0.05, 23.6], [6.16, 2.74, 25.74], [6.19, 11.24, 25.24], [5.84, 2.76, 27.73], [3.93, 10.53, 27.2], [7.12, 10.92, 27.85], [7.62, 5.75, 7.54], [6.23, 5.75, 8.83], [5.45, 8.6, 9.89], [4.84, 5.75, 10.13], [8.39, 8.58, 11.24], [7.15, 5.73, 12.07], [7.04, 8.56, 12.58], [5.86, 5.7, 13.47], [5.02, 8.51, 14.48], [4.57, 5.68, 14.87], [7.88, 8.51, 15.74], [6.89, 5.68, 16.61], [6.44, 8.51, 17.01], [5.44, 5.68, 17.88], [4.45, 8.51, 18.75], [8.31, 5.68, 19.14], [7.31, 8.51, 20.01], [6.32, 5.68, 20.88], [5.87, 8.51, 21.28], [4.99, 5.64, 22.26], [8.11, 8.45, 23.09], [7.91, 5.46, 23.58], [7.03, 8.44, 24.62], [6.27, 5.57, 25.23], [6.04, 8.42, 26.27], [4.06, 6.14, 26.93], [7.18, 6.02, 27.94], [5.8, 6.67, 48.46], [8.3, 8.57, 48.46], [4.08, 8.57, 48.03], [2.18, 6.67, 48.08], [3.98, 8.57, 45.44], [6.45, 6.67, 45.39], [2.08, 6.67, 45.38], [0.23, 8.56, 45.2], [2.14, 6.68, 42.67], [4.57, 8.56, 42.46], [0.27, 8.56, 42.46], [7.01, 6.65, 42.27], [0.32, 8.58, 39.76], [2.76, 6.67, 39.56], [7.06, 6.67, 39.56], [5.19, 8.54, 39.37], [7.12, 6.68, 36.86], [0.94, 8.56, 36.66], [5.25, 8.56, 36.66], [3.38, 6.65, 36.46], [5.34, 8.55, 34.06], [7.69, 6.65, 33.49], [3.51, 6.62, 33.71], [1.62, 8.55, 33.64], [3.66, 6.69, 31.1], [5.89, 4.59, 29.58], [1.74, 4.75, 30.67], [8.61, 6.73, 30.62], [5.8, 10.46, 48.46], [8.3, 1.0, 48.46], [4.08, 1.0, 48.03], [2.18, 10.46, 48.08], [3.98, 1.0, 45.44], [6.45, 10.46, 45.39], [2.08, 10.46, 45.38], [0.23, 1.0, 45.2], [2.14, 10.47, 42.67], [4.57, 0.99, 42.46], [0.27, 0.99, 42.46], [7.01, 10.43, 42.27], [0.32, 1.01, 39.76], [2.76, 10.45, 39.56], [7.06, 10.45, 39.56], [5.19, 0.97, 39.37], [7.12, 10.47, 36.86], [0.94, 0.99, 36.66], [5.25, 0.99, 36.66], [3.38, 10.43, 36.46], [5.34, 0.99, 34.05], [7.69, 10.45, 33.45], [3.5, 10.47, 33.72], [1.62, 0.97, 33.63], [3.64, 10.42, 31.1], [6.59, 8.49, 28.78], [1.76, 8.55, 31.03], [0.01, 10.36, 30.56], [5.8, 2.89, 48.46], [8.3, 4.78, 48.46], [4.08, 4.78, 48.03], [2.18, 2.89, 48.08], [3.98, 4.78, 45.44], [6.45, 2.89, 45.39], [2.08, 2.89, 45.38], [0.23, 4.78, 45.2], [2.14, 2.9, 42.67], [4.57, 4.77, 42.46], [0.27, 4.77, 42.46], [7.01, 2.87, 42.27], [0.32, 4.79, 39.76], [2.76, 2.88, 39.56], [7.06, 2.88, 39.56], [5.19, 4.76, 39.37], [7.12, 2.9, 36.86], [0.94, 4.77, 36.66], [5.25, 4.77, 36.66], [3.38, 2.87, 36.46], [5.34, 4.75, 34.05], [7.75, 2.88, 33.56], [3.44, 2.87, 33.72], [1.62, 4.78, 33.63], [3.65, 2.86, 31.14], [5.97, 1.0, 29.64], [1.74, 1.0, 30.64], [8.49, 2.89, 30.64]], "relaxed_positions_A": [[3.31, 0.08, 7.54], [1.93, 0.08, 8.83], [1.14, 2.92, 9.89], [0.53, 0.07, 10.13], [4.08, 2.9, 11.24], [2.84, 0.06, 12.07], [2.73, 2.89, 12.58], [1.55, 0.03, 13.47], [0.71, 2.84, 14.48], [0.26, 0.0, 14.87], [3.57, 2.84, 15.74], [2.58, 0.0, 16.61], [2.13, 2.84, 17.01], [1.14, 0.0, 17.88], [0.14, 2.84, 18.75], [4.0, 0.0, 19.14], [3.01, 2.84, 20.01], [2.01, 0.0, 20.88], [1.56, 2.84, 21.28], [0.62, -0.01, 22.19], [3.83, 2.82, 23.3], [3.54, 11.34, 23.51], [2.27, 2.82, 24.36], [1.53, 0.05, 25.32], [0.68, 2.81, 25.44], [8.7, 11.23, 26.5], [2.12, 1.03, 28.75], [3.31, 5.75, 7.54], [1.93, 5.75, 8.83], [1.14, 8.6, 9.89], [0.53, 5.75, 10.13], [4.08, 8.58, 11.24], [2.84, 5.73, 12.07], [2.73, 8.56, 12.58], [1.55, 5.7, 13.47], [0.71, 8.51, 14.48], [0.26, 5.68, 14.87], [3.57, 8.51, 15.74], [2.58, 5.68, 16.61], [2.13, 8.51, 17.01], [1.14, 5.68, 17.88], [0.14, 8.51, 18.75], [4.0, 5.68, 19.14], [3.01, 8.51, 20.01], [2.01, 5.68, 20.88], [1.56, 8.51, 21.28], [0.61, 5.66, 22.18], [4.0, 8.51, 23.08], [3.55, 5.66, 23.51], [2.62, 8.5, 24.37], [1.51, 5.59, 25.28], [1.24, 8.5, 25.72], [0.09, 5.76, 26.48], [2.07, 4.65, 28.75], [7.62, 0.08, 7.54], [6.23, 0.08, 8.83], [5.45, 2.92, 9.89], [4.84, 0.07, 10.13], [8.39, 2.9, 11.24], [7.15, 0.06, 12.07], [7.04, 2.89, 12.58], [5.86, 0.03, 13.47], [5.02, 2.84, 14.48], [4.57, 0.0, 14.87], [7.88, 2.84, 15.74], [6.89, 0.0, 16.61], [6.44, 2.84, 17.01], [5.44, 0.0, 17.88], [4.45, 2.84, 18.75], [8.31, 0.0, 19.14], [7.31, 2.84, 20.01], [6.32, 0.0, 20.88], [5.87, 2.84, 21.28], [4.95, 0.02, 22.22], [6.57, 2.75, 23.77], [7.86, -0.02, 23.51], [6.19, 2.77, 25.6], [6.06, 11.68, 25.39], [5.85, 2.8, 27.63], [3.87, 10.33, 27.3], [7.24, 10.97, 27.77], [7.62, 5.75, 7.54], [6.23, 5.75, 8.83], [5.45, 8.6, 9.89], [4.84, 5.75, 10.13], [8.39, 8.58, 11.24], [7.15, 5.73, 12.07], [7.04, 8.56, 12.58], [5.86, 5.7, 13.47], [5.02, 8.51, 14.48], [4.57, 5.68, 14.87], [7.88, 8.51, 15.74], [6.89, 5.68, 16.61], [6.44, 8.51, 17.01], [5.44, 5.68, 17.88], [4.45, 8.51, 18.75], [8.31, 5.68, 19.14], [7.31, 8.51, 20.01], [6.32, 5.68, 20.88], [5.87, 8.51, 21.28], [4.95, 5.65, 22.22], [8.22, 8.49, 22.95], [7.85, 5.62, 23.49], [7.02, 8.48, 24.4], [6.09, 5.2, 25.38], [5.9, 8.47, 25.96], [3.91, 6.49, 27.19], [7.26, 6.03, 27.77], [5.75, 6.66, 48.45], [8.25, 8.55, 48.45], [4.03, 8.55, 48.02], [2.13, 6.66, 48.07], [3.93, 8.55, 45.43], [6.4, 6.66, 45.38], [2.03, 6.65, 45.37], [0.18, 8.55, 45.19], [2.09, 6.67, 42.66], [4.52, 8.54, 42.45], [0.22, 8.54, 42.45], [6.96, 6.63, 42.26], [0.27, 8.56, 39.75], [2.71, 6.65, 39.55], [7.02, 6.65, 39.55], [5.14, 8.53, 39.36], [7.07, 6.67, 36.85], [0.89, 8.54, 36.65], [5.2, 8.54, 36.65], [3.33, 6.63, 36.45], [5.25, 8.53, 34.01], [7.62, 6.63, 33.45], [3.44, 6.62, 33.75], [1.57, 8.53, 33.58], [3.63, 6.65, 31.11], [5.78, 4.69, 29.39], [1.72, 4.74, 30.66], [8.58, 6.77, 30.53], [5.75, 10.44, 48.45], [8.25, 0.98, 48.45], [4.03, 0.98, 48.02], [2.13, 10.44, 48.07], [3.93, 0.98, 45.43], [6.4, 10.44, 45.38], [2.03, 10.44, 45.37], [0.18, 0.98, 45.19], [2.09, 10.45, 42.66], [4.52, 0.97, 42.45], [0.22, 0.97, 42.45], [6.96, 10.42, 42.26], [0.27, 0.99, 39.75], [2.71, 10.43, 39.55], [7.02, 10.43, 39.55], [5.14, 0.96, 39.36], [7.07, 10.45, 36.85], [0.89, 0.97, 36.65], [5.2, 0.97, 36.65], [3.33, 10.42, 36.45], [5.25, 0.98, 34.0], [7.62, 10.44, 33.44], [3.44, 10.45, 33.76], [1.56, 0.96, 33.55], [3.63, 10.41, 31.12], [6.62, 8.49, 28.48], [1.79, 8.53, 30.99], [-0.03, 10.29, 30.52], [5.75, 2.87, 48.45], [8.25, 4.76, 48.45], [4.03, 4.76, 48.02], [2.13, 2.87, 48.07], [3.93, 4.76, 45.43], [6.4, 2.87, 45.38], [2.03, 2.87, 45.37], [0.18, 4.76, 45.19], [2.09, 2.88, 42.66], [4.52, 4.76, 42.45], [0.22, 4.76, 42.45], [6.96, 2.85, 42.26], [0.27, 4.77, 39.75], [2.71, 2.86, 39.55], [7.02, 2.86, 39.55], [5.14, 4.74, 39.36], [7.07, 2.88, 36.85], [0.89, 4.76, 36.65], [5.2, 4.76, 36.65], [3.33, 2.85, 36.45], [5.26, 4.74, 34.0], [7.66, 2.86, 33.62], [3.4, 2.86, 33.75], [1.56, 4.76, 33.55], [3.61, 2.86, 31.14], [5.77, 0.95, 29.42], [1.73, 0.96, 30.65], [8.46, 2.84, 30.7]], "largest_force_eV_per_A": 0.63}, "notes_on_the_results": {"warnings": ["The joined cell has next to no gap in r²SCAN, so the offsets depend on how the states there are filled.", "The joined cell has rearranged, moving an atom of F in KrF₂ by 2.2 Å and an atom of K in KLuS₂ by 2.5 Å, and another search could end elsewhere.", "The crystals have begun to react or mix, and the values include that. These atoms have lost at least half of their shortest bonds to their own crystal, and are bonded to the other: 2 F of KrF₂ (from Kr to Lu), 2 Kr of KrF₂ (from F to K) and 1 K of KLuS₂ (from S to F).", "Relaxation hadn't settled in the joined cell (0.63 eV/Å).", "KrF₂ relaxed to a volume 8% under that of the measured structure from which it started."]}, "run_times": ["structure search with the learned potential PET-MAD and D3 (192 atoms): 1,188 s on 16 vCPUs (AMD EPYC).", "r²SCAN+rVV10 potentials and edges of a bulk crystal in our DFT code (3 atoms): 4 s on 16 vCPUs (AMD EPYC).", "HSE06 band edges of a bulk crystal in our DFT code (3 atoms): 5 s on 16 vCPUs (AMD EPYC).", "r²SCAN+rVV10 potentials and edges of a bulk crystal in our DFT code (4 atoms): 3 s on 16 vCPUs (AMD EPYC).", "HSE06 band edges of a bulk crystal in our DFT code (4 atoms): 24 s on 16 vCPUs (AMD EPYC).", "r²SCAN+rVV10 relaxation of a slab in our DFT code, 4 runs (84 to 192 atoms): 135 to 6,111 s each on 16 vCPUs (AMD EPYC).", "r²SCAN+rVV10 single point of a slab in our DFT code, 2 runs (84 to 192 atoms): 102 to 5,696 s each on 16 vCPUs (AMD EPYC).", "r²SCAN+rVV10 relaxation of a slab in our DFT code (108 atoms): 321 s on 16 vCPUs (Intel Xeon).", "r²SCAN+rVV10 single point of a slab in our DFT code (108 atoms): 63 s on 16 vCPUs (Intel Xeon)."]}